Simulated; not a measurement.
{"material": "amorphous SiO₂/largely crystalline HfO₂ with an oxide layer of 75% P and 25% In", "family": "dipole layers between amorphous silica and largely crystalline hafnia", "design": {"dopant": "P", "codopant": "In", "share": 25}, "added_cations_1e14_per_cm2": {"In": 1.81, "P": 5.44}, "method": "Learned potentials made this structure. NEP89 quenched the two films, and PET-MAD relaxed them, and then, with every mass set to 25 u, melted the middle of the stack at 5000 K, held it at 3200 K for 4.5 ps, cooled it to 1400 K in 9 ps and then to 100 K, and relaxed it. r²SCAN at 500 eV (PAW, Γ point, dipole correction) then relaxed it for up to 12 steps, towards 0.12 eV/Å. Atoms tagged 0 stayed where the potentials put them, and those tagged 2 moved as one body. The undoped stacks' and crystalline oxides' values were calculated beforehand in the DFT code, with the same PAW files. A threshold shift is the vacuum step of a blank, which is the same stack with a layer of HfO₂, less this stack's. In trials with P alone, no chain of bonds joined the silica to the hafnia in 3 of 16 cells. The shift of such a cell is that of two separate faces with the oxide between them, and not of a bonded gate stack.", "check_against_measurements": "This method missed its check: for six elements, differences between mean shifts were 0.32 V off, where 0.25 was allowed and predicting no change gives 0.44. That supports a large change's direction, and not its size. The other quantities are unchecked. No measured shift was compared for In. No measured shift was compared for P.", "limits": "There is no silicon channel, gate metal or fixed charge, and the layer was put at the interface by hand. The potentials have no explicit long-range electrostatics. PET-MAD's energies favour large dipoles more than r²SCAN's do, so it probably exaggerates differences between layers. The slab's free faces can set its gap. The melt's height is fixed by an assumed volume for each oxide, which the added thickness mostly repeats.", "note": "This is one small glass. Its step scatters from glass to glass by 0.6 to 1.2 V, depending on the layer, so only the mean of many is a prediction. A state's shares are as the DFT code divides it among the atoms, and another division would give other shares.", "zero_of_the_shifts": "The blank only adds HfO₂ to HfO₂, which should shift nothing, yet its vacuum step lies 0.26 ± 0.05 V from that of the stack with no layer, for an unknown cause. So the zero of these shifts is unsure by about that much, and those from the blank were mostly more negative than the measured ones.", "threshold_shift_of_all_cells_V": {"mean": -0.354, "standard_error": 0.098, "cells": 124, "mean_from_the_stack_with_no_layer": -0.081}, "r2SCAN": {"vacuum_step_hafnia_less_silica_eV": -1.274, "slab_gap_eV": 3.801, "highest_filled_state_shares": {"O": 0.96, "Si": 0.0, "Hf": 0.01, "P": 0.02, "In": 0.0}, "lowest_empty_state_shares": {"O": 0.44, "Si": 0.0, "Hf": 0.38, "P": 0.01, "In": 0.16}, "threshold_shift_V": -0.275, "largest_force_left_eV_per_angstrom": 0.076, "dopants": {"In": {"effective_coordination_number": 5.08, "oxygen_bond_angstrom": 2.15, "share_of_its_oxygens_on_Si": 0.25, "share_of_its_oxygens_on_Hf": 0.58}, "P": {"effective_coordination_number": 3.86, "oxygen_bond_angstrom": 1.539, "share_of_its_oxygens_on_Si": 0.09, "share_of_its_oxygens_on_Hf": 0.64}}, "Si_O_Si_bridges": 44, "oxygens_on_one_Si": 8, "O_O_bonds": 0}, "structure_from_the_learned_potentials": {"cell_angstrom": [10.5, 10.5, 30.0], "elements": "O O Si O O O O O O O Si O O O Si Si O O Si Si O O Si Si O O Si O Si Si O Si Si Si Si Si O Si Si O Si O Si O O O O O Si O O O O O O Si O O O O O O O Si O O Si O O O O O Hf O O Hf O O O O O Hf Hf Hf O Hf O O O O Hf O O O Hf O O Hf Hf O O O O O O O Hf O O O Hf Hf Hf O O O O O O O O Hf O O O Hf Hf Hf O Hf O Hf O O Hf O O O O Hf Hf Hf O O O O O P O O P O O O P O P O O O O O O In In P P O O O", "tags": "01011101001011010000100101111100011100000000010100001111011111011111100021121221221111222221221111221121121221112112212122112112122221121122122111111111111111111111111111", "positions_angstrom": [[8.918, 8.432, 8.302], [2.831, 0.357, 11.889], [9.775, 1.052, 7.068], [7.889, 10.161, 10.085], [9.333, 7.968, 10.725], [5.474, 0.724, 10.937], [4.837, 8.443, 7.9], [9.792, 9.123, 13.03], [6.283, 1.078, 8.516], [0.777, 1.049, 6.481], [5.85, 8.109, 12.808], [5.702, 6.305, 5.471], [0.182, 10.186, 10.445], [5.11, 6.588, 9.918], [7.134, 6.383, 6.344], [10.003, 2.25, 17.45], [3.78, 4.45, 5.216], [2.109, 9.531, 5.356], [1.842, 8.138, 6.197], [5.511, 2.351, 7.87], [7.389, 8.12, 12.415], [2.535, 3.349, 7.17], [4.111, 5.93, 5.867], [8.821, 3.294, 10.331], [6.579, 3.515, 7.647], [10.223, 2.459, 10.646], [0.472, 1.255, 9.867], [2.73, 6.752, 10.921], [9.013, 7.939, 12.332], [9.194, 9.237, 9.761], [4.159, 5.885, 7.491], [8.142, 3.76, 7.369], [2.794, 3.078, 8.739], [0.317, 4.144, 15.336], [2.245, 5.153, 10.914], [9.961, 5.006, 12.497], [8.94, 2.442, 6.768], [2.239, 0.499, 6.054], [9.228, 8.556, 6.711], [8.087, 7.658, 5.942], [5.133, 6.892, 8.334], [8.111, 5.044, 6.344], [3.501, 2.99, 5.905], [4.367, 2.756, 8.939], [4.866, 2.257, 6.396], [8.822, 4.366, 11.532], [2.849, 6.98, 5.548], [6.941, 2.498, 15.65], [3.508, 9.333, 8.229], [3.264, 0.193, 7.335], [6.653, 6.576, 7.886], [2.259, 8.384, 7.766], [9.442, 6.478, 12.888], [10.25, 4.152, 13.834], [3.73, 4.704, 11.519], [4.147, 10.284, 11.196], [0.204, 7.961, 6.254], [2.174, 4.372, 9.495], [7.584, 2.255, 10.483], [5.16, 6.666, 12.553], [4.839, 9.102, 12.078], [9.808, 3.344, 16.303], [8.663, 4.085, 8.88], [6.814, 0.899, 10.047], [3.619, 9.684, 9.772], [0.87, 5.032, 11.692], [4.282, 6.238, 11.269], [1.904, 1.788, 9.331], [1.832, 3.679, 15.577], [9.102, 10.183, 6.459], [2.8, 1.732, 5.123], [9.939, 0.973, 8.688], [10.28, 8.038, 24.45], [5.188, 0.049, 21.181], [8.431, 2.542, 21.19], [6.78, 2.79, 24.453], [1.384, 5.139, 21.133], [1.533, 4.084, 24.824], [3.28, 1.315, 23.063], [6.162, 7.428, 18.065], [10.278, 9.29, 22.867], [3.28, 2.789, 24.451], [6.863, 3.678, 20.818], [10.268, 9.204, 20.648], [1.845, 8.116, 20.553], [8.374, 6.603, 19.123], [8.53, 1.644, 24.877], [3.28, 6.566, 23.065], [6.781, 6.565, 23.064], [8.528, 9.333, 24.825], [8.53, 5.453, 23.352], [8.553, 10.181, 21.276], [10.281, 6.568, 23.061], [1.529, 1.642, 24.875], [1.541, 1.297, 19.373], [4.847, 8.05, 21.08], [5.039, 9.164, 16.56], [10.065, 3.572, 20.838], [3.28, 8.039, 24.452], [5.03, 1.643, 24.876], [5.0, 2.763, 20.673], [1.065, 1.731, 17.364], [10.28, 1.316, 23.064], [2.671, 0.395, 16.004], [9.422, 7.388, 17.247], [5.031, 6.893, 24.877], [1.434, 6.472, 19.607], [6.779, 9.288, 22.868], [10.279, 4.04, 22.87], [8.428, 8.85, 19.116], [6.836, 9.241, 20.742], [9.31, 9.655, 17.412], [6.781, 8.038, 24.452], [1.47, 0.013, 21.199], [5.959, 9.85, 18.79], [5.026, 4.084, 24.825], [8.527, 4.085, 24.827], [3.069, 2.758, 18.687], [6.78, 1.316, 23.065], [4.983, 5.172, 21.306], [8.532, 6.892, 24.877], [5.03, 0.203, 23.352], [6.509, 5.16, 19.339], [3.256, 0.268, 19.264], [3.28, 4.039, 22.867], [3.243, 3.882, 20.63], [5.058, 6.563, 19.83], [1.529, 0.203, 23.349], [10.048, 7.247, 20.165], [5.03, 5.453, 23.352], [5.029, 9.333, 24.825], [8.529, 0.204, 23.352], [6.78, 4.038, 22.869], [7.076, 7.276, 20.513], [3.372, 9.404, 20.746], [1.528, 9.334, 24.823], [0.182, 10.21, 18.97], [8.632, 5.071, 20.818], [3.28, 9.288, 22.868], [10.28, 2.789, 24.453], [2.926, 2.334, 16.545], [1.529, 5.454, 23.352], [1.529, 6.893, 24.877], [1.551, 2.668, 20.858], [8.938, 1.064, 17.323], [7.521, 9.42, 16.122], [4.38, 2.504, 15.008], [5.618, 1.897, 15.658], [7.942, 5.025, 17.542], [4.96, 1.486, 17.045], [6.668, 4.285, 17.937], [0.436, 9.656, 16.251], [3.295, 5.559, 19.416], [3.984, 8.259, 18.689], [0.144, 6.442, 17.171], [5.763, 0.376, 14.914], [1.494, 10.218, 15.249], [5.397, 4.37, 17.192], [5.873, 8.452, 14.426], [10.132, 2.719, 19.021], [6.895, 2.919, 18.72], [2.025, 9.079, 14.368], [10.414, 5.462, 18.385], [1.116, 9.956, 12.618], [5.05, 1.422, 19.114], [6.174, 9.511, 15.484], [5.29, 8.683, 18.017], [0.204, 5.752, 15.81], [0.836, 0.754, 14.314], [1.439, 7.129, 17.578]]}, "structure_after_r2SCAN": {"cell_angstrom": [10.5, 10.5, 30.0], "elements": "O O Si O O O O O O O Si O O O Si Si O O Si Si O O Si Si O O Si O Si Si O Si Si Si Si Si O Si Si O Si O Si O O O O O Si O O O O O O Si O O O O O O O Si O O Si O O O O O Hf O O Hf O O O O O Hf Hf Hf O Hf O O O O Hf O O O Hf O O Hf Hf O O O O O O O Hf O O O Hf Hf Hf O O O O O O O O Hf O O O Hf Hf Hf O Hf O Hf O O Hf O O O O Hf Hf Hf O O O O O P O O P O O O P O P O O O O O O In In P P O O O", "tags": "01011101001011010000100101111100011100000000010100001111011111011111100021121221221111222221221111221121121221112112212122112112122221121122122111111111111111111111111111", "positions_angstrom": [[8.918, 8.432, 8.302], [2.879, 0.249, 11.982], [9.775, 1.052, 7.068], [7.881, 10.164, 10.084], [9.27, 7.965, 10.73], [5.472, 0.708, 10.943], [4.837, 8.443, 7.9], [9.809, 9.129, 13.009], [6.283, 1.078, 8.516], [0.777, 1.049, 6.481], [5.852, 8.036, 12.828], [5.702, 6.305, 5.471], [0.173, 10.172, 10.436], [5.086, 6.573, 9.914], [7.134, 6.383, 6.344], [9.621, 2.223, 17.5], [3.78, 4.45, 5.216], [2.109, 9.531, 5.356], [1.842, 8.138, 6.197], [5.511, 2.351, 7.87], [7.418, 8.06, 12.563], [2.535, 3.349, 7.17], [4.111, 5.93, 5.867], [8.82, 3.292, 10.328], [6.579, 3.515, 7.647], [10.215, 2.452, 10.64], [0.469, 1.243, 9.869], [2.728, 6.675, 11.001], [9.034, 7.922, 12.347], [9.193, 9.244, 9.77], [4.159, 5.885, 7.491], [8.142, 3.76, 7.369], [2.794, 3.078, 8.739], [0.018, 4.12, 15.425], [2.266, 5.074, 10.967], [9.968, 4.97, 12.517], [8.94, 2.442, 6.768], [2.239, 0.499, 6.054], [9.228, 8.556, 6.711], [8.087, 7.658, 5.942], [5.133, 6.892, 8.334], [8.111, 5.044, 6.344], [3.501, 2.99, 5.905], [4.367, 2.756, 8.939], [4.866, 2.257, 6.396], [8.838, 4.388, 11.508], [2.849, 6.98, 5.548], [6.542, 2.461, 15.69], [3.508, 9.333, 8.229], [3.264, 0.193, 7.335], [6.653, 6.576, 7.886], [2.259, 8.384, 7.766], [9.542, 6.478, 12.868], [10.082, 4.116, 13.882], [3.776, 4.622, 11.496], [4.176, 10.232, 11.204], [0.204, 7.961, 6.254], [2.166, 4.36, 9.511], [7.576, 2.262, 10.48], [5.189, 6.588, 12.552], [4.913, 9.016, 11.994], [9.463, 3.311, 16.335], [8.663, 4.085, 8.88], [6.81, 0.9, 10.051], [3.606, 9.693, 9.771], [0.928, 4.884, 11.803], [4.299, 6.17, 11.275], [1.908, 1.779, 9.34], [1.522, 3.68, 15.745], [9.102, 10.183, 6.459], [2.8, 1.732, 5.123], [9.939, 0.973, 8.688], [9.846, 8.005, 24.522], [4.774, 0.02, 21.231], [8.024, 2.529, 21.275], [6.345, 2.758, 24.525], [0.952, 5.112, 21.213], [1.098, 4.051, 24.897], [2.846, 1.282, 23.135], [5.791, 7.365, 18.139], [9.844, 9.257, 22.939], [2.846, 2.756, 24.523], [6.447, 3.648, 20.897], [9.828, 9.169, 20.722], [1.427, 8.085, 20.625], [7.949, 6.57, 19.191], [8.096, 1.612, 24.949], [2.846, 6.533, 23.137], [6.347, 6.532, 23.137], [8.094, 9.301, 24.897], [8.096, 5.42, 23.424], [8.119, 10.152, 21.347], [9.847, 6.535, 23.133], [1.095, 1.61, 24.947], [1.124, 1.254, 19.458], [4.423, 8.019, 21.131], [4.707, 9.031, 16.565], [9.648, 3.552, 20.895], [2.846, 8.006, 24.524], [4.595, 1.61, 24.948], [4.583, 2.731, 20.771], [0.681, 1.7, 17.439], [9.845, 1.284, 23.136], [2.358, 0.263, 16.282], [9.012, 7.338, 17.308], [4.596, 6.86, 24.949], [1.017, 6.446, 19.694], [6.345, 9.256, 22.94], [9.845, 4.007, 22.942], [8.036, 8.816, 19.19], [6.414, 9.195, 20.801], [8.969, 9.617, 17.477], [6.347, 8.005, 24.524], [1.031, -0.015, 21.27], [5.549, 9.788, 18.83], [4.592, 4.051, 24.898], [8.092, 4.052, 24.899], [2.694, 2.705, 18.784], [6.346, 1.283, 23.137], [4.56, 5.152, 21.378], [8.098, 6.86, 24.949], [4.596, 0.17, 23.424], [6.076, 5.114, 19.409], [2.838, 0.229, 19.353], [2.845, 4.006, 22.939], [2.826, 3.841, 20.707], [4.632, 6.522, 19.89], [1.094, 0.17, 23.422], [9.628, 7.212, 20.242], [4.595, 5.42, 23.425], [4.595, 9.3, 24.897], [8.094, 0.171, 23.424], [6.345, 4.005, 22.941], [6.656, 7.236, 20.592], [2.946, 9.368, 20.823], [1.094, 9.301, 24.895], [-0.213, 10.158, 19.04], [8.204, 5.042, 20.87], [2.846, 9.255, 22.94], [9.846, 2.756, 24.525], [2.566, 2.262, 16.652], [1.095, 5.421, 23.425], [1.094, 6.86, 24.949], [1.126, 2.641, 20.929], [8.578, 1.018, 17.358], [7.186, 9.376, 16.226], [3.978, 2.375, 15.074], [5.238, 1.822, 15.728], [7.523, 4.963, 17.617], [4.619, 1.426, 17.134], [6.248, 4.231, 18.021], [0.078, 9.605, 16.28], [2.865, 5.519, 19.501], [3.59, 8.202, 18.696], [-0.262, 6.401, 17.256], [5.423, 0.302, 14.992], [1.255, 10.128, 15.395], [4.976, 4.294, 17.279], [5.687, 8.404, 14.435], [9.714, 2.682, 19.078], [6.486, 2.871, 18.816], [1.842, 8.996, 14.544], [10.005, 5.414, 18.46], [1.152, 9.928, 12.719], [4.643, 1.371, 19.212], [5.864, 9.44, 15.539], [4.91, 8.611, 18.052], [-0.162, 5.718, 15.897], [0.76, 0.714, 14.409], [1.016, 7.112, 17.674]]}, "run_times": ["melt and quench of 2 cells with the learned potential PET-MAD, 64 runs (170 atoms): 2,141 to 4,055 s each on 4 vCPUs (AMD EPYC, Intel Xeon).", "r²SCAN relaxation, 128 runs (170 atoms): 120 to 1,456 s each on 16 vCPUs (AMD EPYC, Intel Xeon).", "HSE06 single point, 4 runs (170 atoms): 403 to 1,291 s each on 16 vCPUs (AMD EPYC, Intel Xeon)."]}